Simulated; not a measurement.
{"formula": "BaIrO3", "space_group": "Pm-3m", "property": "relaxed structure and ground state", "method": {"name": "BLYP", "program": "dft", "in_general": "The crystal is relaxed with density functional theory in a plane-wave PAW code, using BLYP, a GGA functional, with spin. DFT starts from a learned potential's guess (PET-MAD or PET-OMat) where that lies near the starting structure, and from the starting structure too where the guess goes far. A few collinear magnetic orders are tried wherever a moment survives, and the relaxation keeps the starting symmetry unless such an order lowers it. All this is at 0 K, for perfectly ordered crystals, without zero-point energy, spin–orbit coupling, a Hubbard U or long-range dispersion forces."}, "values": {"volume_Å3_per_atom": 14.01, "density_g_per_cm3": 8.95, "formation_energy_eV_per_atom": -1.573, "band_gap_eV": 0.0, "magnetic_order": "none"}, "structure": {"cell": {"a": 4.123}, "sites": [["Ba", "1a", 0, 0, 0], ["Ir", "1b", 0.5, 0.5, 0.5], ["O", "3c", 0, 0.5, 0.5]], "relaxed_in": "BLYP", "starting_structure": "a calculated one from the Materials Project", "before_relaxation": {"space_group": "Pm-3m", "cell": {"a": 4.077}, "sites": [["Ba", "1a", 0, 0, 0], ["Ir", "1b", 0.5, 0.5, 0.5], ["O", "3c", 0, 0.5, 0.5]]}}, "notes_on_the_results": {"notes": ["Relaxed BaIrO₃: space group Pm-3m, 5 atoms in the primitive cell, 14.01 Å³ per atom, 8.95 g/cm³", "Neighbours: Ba has 12 O at 2.92 Å [BaO₁₂ cuboctahedron]. Ir has 6 O at 2.06 Å [IrO₆ octahedron]. O has 2 Ir at 2.06 Å (180° apart) and 4 Ba at 2.92 Å. The shortest Ba–Ir distance is 3.57 Å.", "Formation energy: −1.573 eV per atom, from bcc Ba (space group Im-3m), fcc Ir (space group Fm-3m) and O₂ molecules.", "Magnetism: no moments. Weak ones appear on a coarse mesh of k-points, but not on the finest.", "Band gap (BLYP): none, so it is a metal. The density of states at the Fermi level, averaged over about 0.1 eV, is 0.97 per eV per atom."]}, "run_times": {"this_calculation": ["The learned potential PET-MAD, first guess at the structure, which DFT may not use (5 atoms): 11 s on 4 vCPUs (AMD EPYC).", "BLYP single point, 12 runs: from 3 s (5 atoms, 256 k-points, light settings) to 47 s (10 atoms, 864 k-points, spin-polarised) on 4 vCPUs, summing to 2.5 min.", "BLYP relaxation (5 atoms, 9×9×9 k-mesh, spin-polarised, 6 steps): 12 s on 4 vCPUs (Intel Xeon).", "BLYP single point with band energies (5 atoms, 686 k-points, bands at 118 k-points): 6 s on 4 vCPUs (Intel Xeon).", "Together these used 12 vCPU-minutes."]}}